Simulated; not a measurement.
{"formula": "Na2Mg(CO3)2", "space_group": "R-3", "property": "the elastic constants, and the bulk, shear and Young's moduli, in a hybrid", "method": {"name": "small strains in a hybrid, starting from the crystal as relaxed in r²SCAN0", "program": "dft", "run_in": "r²SCAN0", "as_run": ["The DFT code strained the relaxed crystal in r²SCAN0. Its stresses are corrected for a coarse k-mesh by runs of r²SCAN."], "by_quantity": ["bulk modulus: r²SCAN0, Hill's mean"], "in_general": "The crystal is strained slightly along each independent direction, in the hybrid that relaxed it and its own magnetic order. Each cell's atoms are relaxed on a coarse k-mesh, and r²SCAN's change of stress on a fine one corrects for that, except in a magnetic or correlated insulator, or where a strain nearly closes r²SCAN's gap. The moduli are Hill's means at 0 K. The DFT code relaxes the crystal and each strained cell's atoms, and gives the stresses. Our own scripts combine them and fit the constants."}, "notes": ["The DFT code strained the relaxed crystal in r²SCAN0. Its stresses are corrected for a coarse k-mesh by runs of r²SCAN."], "caution": "Some of these results are doubtful; see the notes after them.", "values": {"bulk_modulus_in_GPa": 79, "shear_modulus_in_GPa": 44, "Young's_modulus_in_GPa": 110}, "structure": {"cell": {"a": 4.895, "c": 16.188}, "sites": [["Na", "6c", 0, 0, 0.1975], ["Mg", "3a", 0, 0, 0], ["C", "6c", 0, 0, 0.4096], ["O", "18f", 0.0439, 0.4509, 0.2558]], "relaxed_in": "r²SCAN0", "starting_structure": "a measured one from the Crystallography Open Database"}, "notes_on_the_results": {"notes": ["Elastic constants in GPa (atoms relaxed under strains of about 1%, x along a and y in the plane of a and b): C₁₁ = 194, C₁₂ = 50.7, C₁₃ = 35.0, C₃₃ = 113, C₄₄ = 26.6, C₁₄ = −13.3, C₁₅ = 6.3.", "A polycrystal, by Hill's mean: bulk modulus 79.3 GPa, shear modulus 43.6 GPa, Young's modulus 110 GPa, Poisson's ratio 0.27. The crystal is so anisotropic that the mean is only a rough guide, since Reuss's and Voigt's bounds put the shear modulus between 36.8 and 50.3 GPa.", "Held at r²SCAN0's lattice and not its own, and with its atoms relaxed, r²SCAN gives a bulk modulus of 83.8 GPa and a shear modulus of 43.2 GPa."]}, "run_times": {"this_calculation": ["r²SCAN relaxation in a fixed cell for the elastic constants, 5 runs (11 atoms, 196 k-points): from 6 s to 14 s (both of those: 6 steps) on 16 vCPUs, summing to 51 s.", "r²SCAN0 relaxation in a fixed cell for the elastic constants, 4 runs (11 atoms, 25 k-points): from 5 s (3 steps) to 15 s (4 steps) on 16 vCPUs, summing to 34 s.", "r²SCAN single point for the elastic constants, 8 runs (11 atoms): from 5 s (25 k-points) to 14 s (196 k-points) on 4 vCPUs (Intel Xeon), summing to 79 s.", "Together these used 28 vCPU-minutes."]}}